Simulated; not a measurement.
{"formula": "Y4Pd3", "space_group": "R-3m", "property": "Bader charges", "method": {"name": "r²SCAN, with Bader's analysis of the density", "program": "our DFT code", "known_error": "In our tests on over 100 crystals, our DFT code's and VASP's mean charges of an element differed by 0.01 e in the median, and by about 0.3 e at most, in perchlorates, where our DFT code's match a calculation with all the electrons."}, "notes": ["Sites are numbered by element in the order of the structure's list, and are given only where an element's atoms differ by 0.05 e or more.", "A Bader charge is not an oxidation state: in a salt it's usually smaller, and in an alloy it also counts how the atoms share the space.", "Our own script averages the atoms' charges, and gives any maximum of the density on a bond between two like atoms of a non-metal or metalloid to those atoms.", "Electrons between the atoms, as in an electride, count as an atom's unless the density has a maximum there."], "values": {"mean_charges_e": {"Y": 1.55, "Pd": -2.07}, "charges_of_unlike_sites_e": {"Y1": 1.52, "Y2": 1.59, "Pd1": -1.73, "Pd2": -2.24}, "mean_basin_volumes_Å3": {"Y": 17.7, "Pd": 32.4}}, "structure": {"cell": {"a": 4.912, "c": 24.11}, "sites": [["Y", "6c", 0, 0, 0.1254], ["Y", "6c", 0, 0, 0.3756], ["Pd", "3a", 0, 0, 0], ["Pd", "6c", 0, 0, 0.2497]], "relaxed_in": "r²SCAN", "starting_structure": "a calculated one from the Alexandria database"}, "ground_state": {"method": "r²SCAN", "program": "our DFT code", "energy_above_hull_meV_per_atom": 73, "magnetic_order": "none"}, "run_times": {"this_property": ["Our DFT code, r²SCAN single point with Bader charges (7 atoms, 500 k-points): 13 s on 4 vCPUs (AMD EPYC)."]}}